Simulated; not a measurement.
{"film": "phosphosilicate glass with one P to eight Si", "guest": "Rb", "charge": "+1", "method": "Plane-wave PAW DFT in our DFT code, at Γ, in fixed periodic cells with one added atom of the guest. Many starts were proposed by a learned potential, and r²SCAN found every structure here, with a cutoff of 330 eV, coarse grids and a held total spin. Energies are single points at those structures, with a free spin and the program's search for lower electronic states, in r²SCAN, r²SCAN+rVV10 and PBEsol at 570 eV, and in HSE06 and DD-PBE0 at 510 eV. (The cutoffs are smooth, and the program's warnings quote their upper ends, 10% higher.) Another method may prefer another site, spin or path than r²SCAN's. DD-PBE0 is PBE0 with 1/ε∞ of exact exchange, here 0.46. A full shell with a wide gap was tested for a magnetic state only in r²SCAN. There is no spin–orbit coupling, and no thermal or zero-point term. A cell's highest filled and lowest empty Kohn–Sham levels are given where they lie at the guest, shifted for its images, which can put them outside the gap.", "cells": "The film is modelled by 5 periodic cells, with no surface, which were chosen from 12 for a low energy and a wide gap. Each was built from chosen groups, with no dangling bond, by Wooten, Winer and Weaire's bond switching on our own rough springs, at a chosen 2.2 g/cm³, so its chemistry is assumed, and a deposited film has more defects. The learned potential PET-MAD-S 1.6 then relaxed each, with or without a brief anneal, and kept whichever of 50 or more local disturbances lowered it, and r²SCAN+rVV10 relaxed it to zero stress. This record uses 3 of them.", "check_against_measurements": "r²SCAN's barrier of Cu⁺ is twice a tracer's 0.5 eV in a CVD glass with 4% P (Gupta et al., Appl. Phys. Lett., 1992), whose prefactor is too low for a hop in the bulk. In the method's main check, which it missed, singly charged ions' barriers in SiO₂ and As₂Se₃ were about a quarter too low.", "known_errors": "Cells' barriers scatter by a median 21% of their mean. A missed chain leaves a barrier too high, and a missed site too low. Searched twice as hard from another seed, 11 barriers under 2.8 eV moved by a mean of 7% (37% at worst). Higher ones are usually too high: 11 moved by a mean of 12% (39% at worst), mostly downwards. The RPA, at r²SCAN's structures, differed from 113 full shells' barriers by a mean of 4%, and VASP's r²SCAN from 14 barriers by 1%. In cells four times as large, 9 barriers at charge +1 moved by a mean of 1.4%, and 3 other saddles weren't found again. Real films have rarer and deeper traps, and other defects, than a few small cells do.", "film_alone": {"atoms_in_a_cell": {"Si": 32, "P": 4, "O": 74}, "density_g_per_cm3": 2.31, "r²SCAN_permittivity_at_Γ_as_a_median_of_three_cells": {"static": 4.0, "optical": 2.19}, "gap_at_Γ_eV": {"r²SCAN": 6.0, "r²SCAN+rVV10": 5.88, "PBEsol": 5.3, "HSE06": 7.1, "DD-PBE0": 10.04}}, "definitions": "A cell's barrier is the highest top on the lowest chain of hops found that takes the guest from its lowest site to a site at least 10 Å away, and counts from the lowest site. The search, in r²SCAN, pulled the guest from the low sites in many directions, ran elastic bands between some of them, converged the saddles that mattered, and relaxed to both sides of each. The other methods were run only at the first site and r²SCAN's one or two highest tops, so they can miss their own highest. It's that atom's own barrier, with no field and no other defect. The charge is the whole cell's, and the barrier has no correction for its images. The film's strain energy is that of its atoms as they stand, with the guest taken away, over the untouched film. Its lasting change compares the last site with the first, each emptied and relaxed. Two of the film's atoms count as bonded up to 0.33 Å over their covalent radii's sum, unless both are Si, Ge, B or P and they share two or more N, O or C neighbours. A bond is listed as broken or made only if their distance also changes by over 0.5 Å, and a metal's contacts with metals, Si or Ge aren't listed.", "this_charge's_mean_energy_over_the_stablest_at_mid-gap_eV": {"r²SCAN": 0.0, "HSE06": 0.0}, "mean_barrier_eV": {"r²SCAN": 1.34, "r²SCAN+rVV10": 1.34, "PBEsol": 1.22, "HSE06": 1.33, "DD-PBE0": 1.31}, "methods_spread_percent_of_r²SCAN's": 9, "methods_agree_on_the_cells'_order": false, "rates": {"about": "log₁₀ of the rate a second of such a move, from each method's mean barrier, with an assumed prefactor of 10¹³ a second, no field, and the film and the charge unchanged. An error of 0.2 eV is 1.5 powers of ten at 400 °C.", "100 °C": {"r²SCAN": -5.1, "r²SCAN+rVV10": -5.1, "PBEsol": -3.5, "HSE06": -5.0, "DD-PBE0": -4.7, "r²SCAN's_slowest_and_fastest_cells": [-8.6, 0.8]}, "400 °C": {"r²SCAN": 3.0, "r²SCAN+rVV10": 3.0, "PBEsol": 3.9, "HSE06": 3.0, "DD-PBE0": 3.2, "r²SCAN's_slowest_and_fastest_cells": [1.0, 6.2]}}, "by_cell": {"cell 1": {"search": "45 pulls and 3 bands met 13 sites and 5 converged saddles, in 1,303 force calls, until nothing was left to try.", "barrier_eV": {"r²SCAN": 0.91, "r²SCAN+rVV10": 0.92, "PBEsol": 0.84, "HSE06": 0.89, "DD-PBE0": 0.9}, "r²SCAN": {"lowest_site": {"film's_bonds_changed": "none", "neighbours_Å": "O 2.57, O 2.84, O 2.96, O 2.96, O 3.03, O 3.06, O 3.12, O 3.30, O 3.38", "guest's_Bader_charge_e": 0.9, "cell's_moment_μB": 0, "film's_strain_energy_eV": 0.37, "atoms_within_3.6_Å_of_the_guest_xyz": "O 1.09 2.28 -0.47; O -0.98 -2.47 1.00; O 2.57 -1.36 0.51; O -1.47 -2.10 -1.49; O 2.03 0.51 2.18; O -1.97 -0.49 2.28; O -0.68 -0.09 -3.05; O -3.27 0.44 0.12; O -1.96 2.02 1.87; Si -2.91 0.69 1.70; Si -1.42 -2.01 2.49; Si -1.47 -3.24 -0.33"}, "highest_top": {"distance_from_the_lowest_site_Å": 7.1, "film's_bonds_changed_since_then": "none", "neighbours_Å": "O 2.72, O 2.78, O 2.79, O 2.85, O 2.88, O 2.92, O 3.13", "guest's_Bader_charge_e": 0.9, "cell's_moment_μB": 0, "film's_strain_energy_eV": 0.51, "atoms_within_3.6_Å_of_the_guest_xyz": "O -0.51 -1.85 1.92; O -2.02 -0.08 -1.92; O 1.89 1.34 1.56; O 2.04 1.73 -1.00; O -2.27 -1.78 0.04; O -0.07 1.51 -2.50; O 0.38 3.08 0.44; Si 1.88 2.49 0.43; Si -1.29 -2.78 0.85; O -0.14 -3.31 -0.18; Si -1.65 1.30 -2.66; Si -2.83 -1.39 -1.44; O 1.29 -0.53 3.23; Si 1.37 1.07 3.09; Si 1.35 2.26 -2.37"}, "hops": [{"top_eV": 0.9, "neighbours_at_the_top_Å": "O 2.62, O 2.65, O 2.83, O 2.88, O 2.91", "next_site_eV": 0.12, "neighbours_there_Å": "O 2.88, O 2.94, O 3.04, O 3.05, O 3.12, O 3.13", "guest_moves_Å": 4.2, "film's_largest_move_Å": 0.6}, {"top_eV": 0.91, "neighbours_at_the_top_Å": "O 2.72, O 2.78, O 2.79, O 2.85, O 2.88, O 2.92, O 3.13", "next_site_eV": 0.02, "neighbours_there_Å": "O 2.56, O 2.85, O 2.94, O 2.94, O 2.99, O 3.03, O 3.08, O 3.11, O 3.15", "guest_moves_Å": 5.1, "film's_largest_move_Å": 0.2}, {"top_eV": 0.76, "neighbours_at_the_top_Å": "O 2.49, O 2.76, O 2.91, O 2.97, O 2.99, O 3.09, O 3.33, O 3.37, O 3.38, O 3.45", "next_site_eV": 0.32, "neighbours_there_Å": "O 2.72, O 2.77, O 2.90, O 3.10, O 3.13, O 3.13, O 3.17, O 3.21, O 3.24, O 3.31, O 3.37", "guest_moves_Å": 4.0, "film's_largest_move_Å": 0.2}], "film's_bonds_changed_at_the_end": "none", "lasting_change_in_the_film_eV": 0.0}}, "cell 2": {"search": "262 pulls and 4 bands met 23 sites and 11 converged saddles, in 7,957 force calls, of which the last 3,800 gained little or nothing.", "barrier_eV": {"r²SCAN": 1.6, "r²SCAN+rVV10": 1.61, "PBEsol": 1.46, "HSE06": 1.55, "DD-PBE0": 1.47}, "r²SCAN": {"lowest_site": {"film's_bonds_changed": "none", "neighbours_Å": "O 2.80, O 2.98, O 3.03, O 3.08, O 3.18, O 3.24, O 3.27, O 3.46", "guest's_Bader_charge_e": 0.92, "cell's_moment_μB": 0, "film's_strain_energy_eV": 0.21, "atoms_within_3.6_Å_of_the_guest_xyz": "O -2.66 0.30 -0.83; O -1.99 -2.20 0.25; O -0.56 2.68 -1.31; O -0.18 1.11 2.87; O 1.98 2.28 -1.01; O 2.29 0.55 2.23; O -0.09 -2.89 -1.52; O 2.39 0.17 -2.50"}, "highest_top": {"distance_from_the_lowest_site_Å": 6.5, "film's_bonds_changed_since_then": {"broken": {"Si–O": 1}, "made": {"Si–O": 1}}, "neighbours_Å": "O 2.56, O 2.62, O 2.86, O 2.94, O 3.04, O 3.19", "guest's_Bader_charge_e": 0.91, "cell's_moment_μB": 0, "film's_strain_energy_eV": 0.78, "atoms_within_3.6_Å_of_the_guest_xyz": "O 1.37 -2.13 0.35; O -0.70 2.26 -1.13; O -1.98 -1.29 1.61; O -2.06 1.30 1.64; O -0.44 0.32 -2.99; O -0.11 2.82 1.47; Si -0.61 1.94 -2.72; O 1.40 -1.29 2.84; Si -2.99 -0.01 1.66; Si 1.23 -2.59 1.91; Si -0.31 3.44 -0.04; Si 2.44 -2.39 -0.86; O 3.20 -0.97 -1.16"}, "hops": [{"top_eV": 1.32, "neighbours_at_the_top_Å": "O 2.62, O 2.73, O 2.90, O 2.97, O 2.98, O 3.01, O 3.08, O 3.17, O 3.21", "next_site_eV": 0.18, "neighbours_there_Å": "O 2.96, O 3.01, O 3.05, O 3.11, O 3.19, O 3.35", "guest_moves_Å": 6.7, "film's_largest_move_Å": 0.2}, {"top_eV": 0.98, "neighbours_at_the_top_Å": "O 2.91, O 2.94, O 3.01, O 3.07, O 3.17, O 3.23, O 3.32", "next_site_eV": 0.03, "neighbours_there_Å": "O 2.77, O 2.92, O 2.98, O 3.02, O 3.03, O 3.16, O 3.27", "guest_moves_Å": 0.2, "film's_largest_move_Å": 1.7}, {"top_eV": 1.6, "neighbours_at_the_top_Å": "O 2.56, O 2.62, O 2.86, O 2.94, O 3.04, O 3.19", "next_site_eV": 0.33, "neighbours_there_Å": "O 2.56, O 2.88, O 2.91, O 2.92, O 3.08, O 3.39, O 3.40, O 3.42", "guest_moves_Å": 8.5, "film's_largest_move_Å": 0.3, "lesser_sites_passed": 1}], "film's_bonds_changed_at_the_end": {"broken": {"Si–O": 1}, "made": {"Si–O": 1}}, "lasting_change_in_the_film_eV": 0.06}}, "cell 3": {"search": "155 pulls and 13 bands met 28 sites and 10 converged saddles, in 4,311 force calls, of which the last 3,778 gained little or nothing.", "barrier_eV": {"r²SCAN": 1.53, "r²SCAN+rVV10": 1.5, "PBEsol": 1.35, "HSE06": 1.55, "DD-PBE0": 1.57}, "r²SCAN": {"lowest_site": {"film's_bonds_changed": "none", "neighbours_Å": "O 2.86, O 2.92, O 2.96, O 2.97, O 3.03, O 3.07, O 3.08, O 3.37", "guest's_Bader_charge_e": 0.91, "cell's_moment_μB": 0, "film's_strain_energy_eV": 0.33, "atoms_within_3.6_Å_of_the_guest_xyz": "O -0.30 0.42 2.81; O 0.11 -2.85 0.63; O -1.47 2.34 -1.08; O 1.07 -0.26 -2.76; O 0.78 2.92 -0.09; O 2.45 1.40 1.21; O -2.23 -1.84 1.04; O 0.92 -2.60 -1.94; P 0.51 -1.58 -3.05; Si 1.67 2.82 1.24"}, "highest_top": {"distance_from_the_lowest_site_Å": 6.3, "film's_bonds_changed_since_then": "none", "neighbours_Å": "O 2.49, O 2.66, O 2.92, O 2.93, O 2.94, O 3.13, O 3.27", "guest's_Bader_charge_e": 0.89, "cell's_moment_μB": 0, "film's_strain_energy_eV": 1.09, "atoms_within_3.6_Å_of_the_guest_xyz": "O 1.54 -1.83 0.71; O 1.19 2.14 -1.04; O -1.27 2.00 -1.70; O -2.80 0.08 -0.87; O -1.84 -2.27 -0.32; Si -0.23 2.93 -0.91; O -0.70 2.99 0.63; P 0.92 -2.54 1.83; O -2.79 -0.71 1.55; Si -3.03 -1.22 0.06; O 0.27 -1.56 2.89; Si -2.82 1.60 -1.42; O 3.29 1.36 0.30"}, "hops": [{"top_eV": 1.11, "neighbours_at_the_top_Å": "O 2.60, O 2.73, O 2.92, O 2.98, O 3.11, O 3.26, O 3.35, O 3.39", "next_site_eV": 0.67, "neighbours_there_Å": "O 2.72, O 2.78, O 2.86, O 2.86, O 2.92, O 3.02, O 3.03, O 3.12, O 3.17", "guest_moves_Å": 4.0, "film's_largest_move_Å": 1.1, "lesser_sites_passed": 1}, {"top_eV": 1.53, "neighbours_at_the_top_Å": "O 2.49, O 2.66, O 2.92, O 2.93, O 2.94, O 3.13, O 3.27", "next_site_eV": 0.5, "neighbours_there_Å": "O 2.55, O 2.73, O 2.79, O 2.80, O 2.95, O 2.95, O 3.07, O 3.23, O 3.27", "guest_moves_Å": 4.1, "film's_largest_move_Å": 0.3}, {"top_eV": 0.93, "neighbours_at_the_top_Å": "O 2.46, O 2.63, O 2.78, O 2.83, O 2.94, O 3.25, O 3.26, O 3.40", "next_site_eV": 0.48, "neighbours_there_Å": "O 2.60, O 2.70, O 2.77, O 2.94, O 2.97, O 3.07, O 3.09, O 3.14, O 3.18", "guest_moves_Å": 2.5, "film's_largest_move_Å": 1.2}, {"top_eV": 1.44, "neighbours_at_the_top_Å": "O 2.57, O 2.61, O 2.81, O 2.84, O 3.00, O 3.31, O 3.34, O 3.46", "next_site_eV": 0.26, "neighbours_there_Å": "O 3.13, O 3.14, O 3.20, O 3.21, O 3.26, O 3.27, O 3.29, O 3.38", "guest_moves_Å": 4.3, "film's_largest_move_Å": 0.5}], "film's_bonds_changed_at_the_end": "none", "lasting_change_in_the_film_eV": 0.0}}}, "run_times": ["further relaxations at one charge, in r²SCAN at the searches' cutoff, in our DFT code, 3 runs (111 atoms): 51 to 68 s each on one H100.", "a stretch of the search for hops, in r²SCAN at the searches' cutoff, in our DFT code, 3 runs (111 atoms): 155 to 792 s each on one H100.", "single points in r²SCAN, with the search for lower states, in our DFT code, 8 runs (110 to 111 atoms): 122 to 442 s each on 8 vCPUs (AMD EPYC 9755).", "single points in r²SCAN, then r²SCAN+rVV10, then PBEsol, with the search for lower states, in our DFT code, 8 runs (111 atoms): 109 to 152 s each on 8 vCPUs (AMD EPYC 9755).", "single points in HSE06, then DD-PBE0, with the search for lower states, in our DFT code, 8 runs (111 atoms): 15 to 25 s each on one H100.", "relaxations of the film with the guest taken out, in r²SCAN at the searches' cutoff, in our DFT code, 3 runs (110 atoms): 125 to 190 s each on 4 vCPUs (AMD EPYC 9755)."]}